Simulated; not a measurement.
{"title": "Diffusion of Sn through ZrSi₂, by Si vacancies", "series": ["Guests in ZrSi₂, on the Si site", "Sn in silicides, on a non-metal's site"], "method": "Plane-wave PAW DFT in our DFT code, in a neutral periodic cell of the ideal crystal, of fixed size, at 0 K, with no zero-point energy or spin–orbit coupling. The learned potential PET-MAD-S 1.6 proposed starting structures, and gives none of the values. r²SCAN relaxed them with quicker settings: a 2×2×2 k-mesh, a smearing of 0.2 eV, coarser grids, larger cores for a host's late metals, and plane waves that fade out around 390 eV. r²SCAN's energies are single points at those structures, on a 5×5×5 mesh (interpolated from a coarser one) with that cutoff at 390 eV and a search for lower electronic and magnetic states, and are extrapolated from a smearing of 0.1 eV to none. PBEsol, RPBE and optB86b-vdW gave single points on the coarse mesh, with spin only where r²SCAN has moments and with those structures stretched to each one's own lattice, and take r²SCAN's correction for the mesh.", "search": "The potential found 30 forms and tried 95 paths between them. r²SCAN then made 18 relaxations, screened the saddles that could matter by single points, and made 6 climbing-image elastic bands, from bent starts. No saddle's vibrations were calculated. The search allows one vacancy, within 5.1 Å of the guest, and at most one host atom on a wrong site, so it leaves out clusters of vacancies. This is diffusion through the perfect lattice, while in a real film grain boundaries are often much faster.", "definitions": "The migration barrier is the highest saddle of the lowest path found on which the guest can travel without end, over the defect's lowest form. The pair has to travel as a whole, so the vacancy must also get round the guest, or leave it and come back. A binding energy is positive where the two attract. The activation energies are the highest saddle over the lone guest on its site, with and without the cost of making the vacancy, and hold at low temperature while few guests are paired. But where a vacancy costs less than the binding energy, most guests on these sites are paired in equilibrium, so the one with equilibrium vacancies counts from the pair, and equals the migration barrier. Clusters aren't allowed for. A guest that prefers another sort of site has to pay that difference too. A removed host atom goes to a reservoir at either of two limits. Each is where the host meets that pure element (hexagonal close-packed Zr; diamond-cubic Si) or, if that comes first, where the other element's vacancies cost nothing. Each method has its own limits, which are named as in r²SCAN. These are outer bounds, which ignore antisites, the host's other compounds and any that the guest would form. A relaxation volume is by how much the defect would swell the crystal at a fixed shape (which the bulk modulus also assumes), and directions are on the conventional cell's three axes.", "known_errors": "Against measurements, the main method's activation energies with equilibrium vacancies, taken at a pure element's chemical potential or midway between the two and not at these records' narrower limits, were 51% off on average (2.25 eV, and at worst 101% too high, for Mo in MoSi₂) for 10 cases in TiC, ZrC, NbC, NiAl, MoSi₂, TiSi₂, CoSi₂ and TiN, and 9 were too high. That misses our mark for the values. The other functionals erred alike. The cell's size and the search's limits explain a part. The rest, which wasn't tested, is probably that real samples are off stoichiometry, and diffuse by clusters of defects or along boundaries. So diffusion in a real film may be many decades faster. The barrier wasn't checked apart from the other terms. In tests, a final mesh 1.6 times as dense moved 9 barriers by 0.01 eV on average (0.4% of their size, and 0.03 eV at most), and 21 vacancies' formation energies by 0.03 eV on average (1.4% of their size, and 0.13 eV at most). Cells of twice the size moved 14 barriers by 0.09 eV on average (3.0% of their size, and 0.39 eV at most), and 12 vacancies' formation energies by 0.07 eV on average (2.3% of their size, and 0.29 eV at most). VASP in our DFT code's place moved 7 barriers by 0.01 eV on average (0.3% of their size, and 0.02 eV at most), and 4 vacancies' formation energies by 0.01 eV on average (0.3% of their size, and 0.02 eV at most). The search can miss a lower path or form. Of 53 routes that a test searched again, twice as hard and with other potentials, 4 ended with a saddle or a resting form over 0.1 eV lower, and 2 with one that much higher, by up to 23% of the barrier. Binding energies are less sure in proportion. The denser mesh moved 7 of them by 0.03 eV on average (9% of their size, and 0.06 eV at most), and the larger cells moved 10 by 0.04 eV (10%, and 0.14 eV at most).", "host": {"name": "ZrSi₂", "structure": "ZrSi₂ type (C49)", "space_group": "Cmcm (63)", "r²SCAN lattice constants, Å": [3.688, 14.868, 3.666], "r²SCAN bulk modulus, GPa": 133, "supercell": "120 sites, at least 13.93 Å from their images", "formation energy, eV per atom": {"r²SCAN": -0.66, "PBEsol": -0.76, "RPBE": -0.63, "optB86b-vdW": -0.67}, "r²SCAN mean Bader charges, e": {"Zr": 1.44, "Si": -0.72}, "r²SCAN chemical potentials, in eV from the pure elements'": {"Zr-rich (where Si vacancies cost nothing)": {"Zr": -0.4, "Si": -0.79}, "Si-rich": {"Zr": -1.99, "Si": 0.0}}}, "values": {"migration barrier, eV": {"r²SCAN": 1.08, "PBEsol": 0.92, "RPBE": 0.91, "optB86b-vdW": 0.88}, "vacancy's formation energy, eV": {"against pure Si": {"r²SCAN": 0.79, "PBEsol": 1.18, "RPBE": 0.83, "optB86b-vdW": 1.02}, "Zr-rich (where Si vacancies cost nothing)": {"r²SCAN": 0.0, "PBEsol": 0.04, "RPBE": 0.0, "optB86b-vdW": 0.02}, "Si-rich": {"r²SCAN": 0.79, "PBEsol": 1.18, "RPBE": 0.83, "optB86b-vdW": 1.02}}, "activation energy with equilibrium vacancies, eV": {"Zr-rich (where Si vacancies cost nothing)": {"r²SCAN": 1.08, "PBEsol": 0.94, "RPBE": 0.91, "optB86b-vdW": 0.88}, "Si-rich": {"r²SCAN": 1.84, "PBEsol": 2.08, "RPBE": 1.7, "optB86b-vdW": 1.87}}, "binding energy of the lowest pair, eV": {"r²SCAN": 0.04, "PBEsol": 0.03, "RPBE": 0.04, "optB86b-vdW": 0.04}, "activation energy at a fixed concentration of vacancies, eV": {"r²SCAN": 1.04, "PBEsol": 0.89, "RPBE": 0.87, "optB86b-vdW": 0.85}, "the path's highest hop that moves the guest": {"in which": "the guest moves 2.14 Å", "its top over the lowest pair, eV": {"r²SCAN": 0.64, "PBEsol": 0.51, "RPBE": 0.45, "optB86b-vdW": 0.46}}, "directions": "That barrier is for travel within the (0 1 0) plane or any equivalent. A vacancy that goes further than 5.1 Å from the guest wasn't tried, and might open more directions at that barrier.", "migration barrier in all three dimensions (an upper bound), eV": {"r²SCAN": 2.48, "PBEsol": 2.35, "RPBE": 2.3, "optB86b-vdW": 2.31}, "agreement": "r²SCAN, PBEsol, RPBE and optB86b-vdW put the migration barrier from 0.88 to 1.08 eV, a spread of 19% of r²SCAN's value."}, "rates": {"about": "Each is log₁₀ of a rate in s⁻¹, as ν exp(−E/kT) with that functional's energy. ν is 4.8 THz, the frequency in a sine-shaped well of the limiting hop's r²SCAN height, length and mass. That leaves out the entropy and the number of equivalent hops, which can add two or more decades, and an error of 0.1 eV is 0.75 decades at 400 °C.", "one pair's passages over the highest saddle": {"100 °C": {"r²SCAN": -2.0, "PBEsol": 0.2, "RPBE": 0.4, "optB86b-vdW": 0.8}, "400 °C": {"r²SCAN": 4.6, "PBEsol": 5.8, "RPBE": 5.9, "optB86b-vdW": 6.1}, "800 °C": {"r²SCAN": 7.6, "PBEsol": 8.3, "RPBE": 8.4, "optB86b-vdW": 8.5}}}, "the lowest form, in r²SCAN": {"form": "The guest is on a site of Si, 0.05 Å from its centre. Empty site: Si (3.4 Å from the guest).", "guest's nearest atoms' distances, Å": {"Si": [2.7, 2.7, 2.73, 2.73, 3.42, 3.5, 3.5], "Zr": [2.9, 2.9, 2.91, 2.94]}, "guest's Bader charge, e": -0.32, "guest's Bader volume, Å³": 22.0, "guest's moment, μB": 0.0, "relaxation volume, Å³": 4.6, "atoms around the guest (x y z from it, Å)": "Si 1.90 0.01 -1.91; Si 1.90 0.01 1.91; Si -1.94 0.03 1.92; Si -1.94 0.03 -1.92; Zr -0.05 -2.15 1.94; Zr -0.05 -2.15 -1.94; Zr 1.87 2.23 0.00; Zr -1.92 2.23 0.00; Si -1.80 -2.91 0.00; Si -0.02 2.98 1.82; Si -0.02 2.98 -1.82"}, "the highest saddle, in r²SCAN": {"on a hop in which": "an atom of Si moves 2.59 Å", "that atom's nearest atoms' distances, Å": {"Si": [2.59, 2.72, 2.89, 3.28], "Zr": [2.65, 2.65, 3.28], "Sn": [2.98]}, "guest's nearest atoms' distances, Å": {"Si": [2.71, 2.72, 2.84, 2.98, 3.32, 3.35, 3.53], "Zr": [2.86, 2.87, 2.97, 2.98]}, "guest's Bader charge, e": -0.27, "guest's Bader volume, Å³": 22.0, "guest's moment, μB": 0.0, "relaxation volume, Å³": 6.8, "atoms around the guest (x y z from it, Å)": "Si 2.05 -0.02 -1.78; Si -1.80 0.00 2.04; Si 2.01 -0.01 2.00; Zr 0.19 -2.25 -1.76; Zr -1.73 2.28 0.19; Zr 2.02 2.17 0.13; Si -2.76 0.20 -1.09; Zr 0.14 -2.19 2.01; Si -1.74 -2.82 0.11; Si 0.12 2.90 -1.68"}, "path": {"about": "Energies here are r²SCAN's with the quicker settings, over form A, which is the lowest with the final ones. These hops can be repeated without end, and each round advances the guest by 1.83 Å along [0 0 1] on average.", "forms": {"A": {"energy, eV": 0.0, "form": "The guest is on a site of Si, 0.05 Å from its centre. Empty site: Si (3.4 Å from the guest)."}, "B": {"energy, eV": 0.16, "form": "The guest is on a site of Si, 0.23 Å from its centre. Empty site: Si (2.4 Å from the guest)."}, "C": {"energy, eV": 0.52, "form": "The guest is on a site of Si, 0.02 Å from its centre. Empty site: Si (3.7 Å from the guest)."}}, "hops": [{"from": "B", "to": "C", "in which": "an atom of Si moves 2.59 Å", "top, eV": 1.08}, {"from": "C", "to": "B", "in which": "an atom of Si moves 2.59 Å", "top, eV": 1.08}, {"from": "B", "to": "B", "in which": "the guest moves 2.14 Å", "top, eV": 0.64}]}, "run_times": ["r²SCAN relaxation of the perfect supercell, in our DFT code (120 atoms): 83 s on 16 vCPUs (AMD EPYC).", "r²SCAN single points at the full cutoff, on the fine mesh with a search for lower electronic states, and on the coarse mesh, in our DFT code, 9 runs (119 to 120 atoms): 25 to 47 s each on one H100.", "single points in PBEsol, RPBE, optB86b-vdW, in our DFT code, 4 runs (119 to 120 atoms): 9 to 38 s each on one H100.", "relaxations of a reference crystal or molecule in each functional, in our DFT code, 8 runs (2 to 8 atoms): 5 to 55 s each on 8 vCPUs (AMD EPYC).", "a search for forms and paths with the learned potential PET-MAD-S 1.6, which only proposes structures (119 atoms): 1,195 s on 8 vCPUs (AMD EPYC).", "a stretch of the search for the lowest path, which is many r²SCAN relaxations and elastic bands, in our DFT code (119 atoms): 265 s on one H100.", "a search for single sites' forms with the learned potential PET-MAD-S 1.6, which only proposes structures, 2 runs (119 to 120 atoms): 220 to 481 s each on 4 vCPUs (AMD EPYC, Intel Xeon).", "r²SCAN relaxations of one site, in our DFT code, 2 runs (119 to 120 atoms): 283 to 427 s each on 8 vCPUs (AMD EPYC, Intel Xeon Platinum 8488C)."]}